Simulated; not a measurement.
{"step": "CHCHO* → HCO* + CH*", "face": "Co(0001)", "about": "Part of a network of reactions for the thermal atomic layer deposition of Co on itself. The slab was cut from the crystal at rev-vdW-DF2's lattice (a = 2.478, c = 4.003 Å), and is 6.0 Å thick, with its lowest 50% of atoms held. It's a magnet in rev-vdW-DF2, with up to 1.7 μB on an atom, and the learned potentials that proposed its structures take no spin. In rev-vdW-DF2's tests of this slab with Cl, CO and an adatom, a finer k-mesh than the energies' moved an energy of adsorption by up to 0.02 eV (1.2%), a wider cell (where the site was the same) by 0.01 eV (0.7%), and more held layers by 0.02 eV (0.9%), where the percentages are of those energies' mean size. r²SCAN+rVV10 makes the clean slab a stronger magnet than rev-vdW-DF2 does (1.80 μB an atom against 1.67), and can stand apart on it: counted from CH₄ and H₂, it puts a C atom 0.67 eV higher, against at most 0.13 on the pure metals without spin.", "method": "Plane-wave PAW DFT in our DFT code. rev-vdW-DF2 made the structures and vibrations, from starts that learned potentials proposed, and r²SCAN+rVV10, optB88-vdW and RPBE are single points on those structures. optB88-vdW is close kin to rev-vdW-DF2, so their agreement shows little, and RPBE has no dispersion, so it binds large fragments too weakly. A star marks what is adsorbed. Each fragment is alone in its cell on a clean face, where a film that grows is crowded and rough. Energies are electronic, with no zero-point energy unless they say so. The slab is Co64, with its lowest 32 atoms held, in a cell of 0.85 nm² by 22.5 Å, with a dipole correction. Its k-mesh is 2×2 shifted for structures and 3×3 shifted for energies, which are extrapolated from a Gaussian smearing of 0.2 eV. Each energy had a search for lower electronic states. rev-vdW-DF2's also tested for a magnet, and the other methods have spin only where it found one. Wavenumbers are with the slab held still, so by the reduced mass the stretch of a bond to one of its atoms is too low, by up to about half where that atom is much the lighter. Reactants and products are each at their lowest found, and apart, from runs that aren't among those timed here. Atoms count as bonded within 1.22 times the sum of their covalent radii plus 0.1 Å, and hollows of different stacking aren't told apart.", "search": "The learned potential PET-MAD began 18 scans and 40 guesses with the bonds half made, and refined the lowest, which it also tried at 24 other places. Another learned potential climbed from 32 copies of the lowest tops. DFT tried 4 of the lowest paths, and a lower one may exist. Moves between sites and conformers are taken to be faster than the step. One calculator jumped between all these structures, which is the likely cause of any warning on its trajectory's energy.", "known_errors": ["Against 15 barriers of small molecules on Ru, Rh, Ir and NiAl, derived from measurements (three are those of functionals that match molecular beams, one of them RPBE), the mean absolute error was 0.41 eV (46% of the mean size) in rev-vdW-DF2, 0.50 (55%) in r²SCAN+rVV10, 0.35 (39%) in optB88-vdW and 0.16 (18%) in RPBE. On average rev-vdW-DF2 put the 7 from the gas 0.56 eV (77%) too low, the 5 splittings on the surface 0.29 eV (31%) too low and the 3 recombinations 0.28 eV (22%) too high. In rev-vdW-DF2, 29 differences between them of over 0.2 eV (0.87 on average) were 58% off, and 86% had the right sign. So rev-vdW-DF2 missed our pass mark (0.2 eV and 25%, with differences under 50% off and 85% right in sign). RPBE met it. Trends between faces are barely tested. No measured case had a halogen, a precursor or a large ligand, or was on Mo or a silicide.", "A random 162 steps were searched again on PET-MAD alone, about three times as hard and from another seed. In rev-vdW-DF2 its top was over 0.1 eV lower (about 14% of a typical barrier) in 24, and that much higher in 11. Only 10 of the lower ones were converged saddles that lead to the products, and those were at most 0.5 eV lower.", "As a test of the program alone, VASP made r²SCAN+rVV10 single points on the same structures for 1099 steps of smaller fragments without spin. Its barriers differed from our DFT code's by a mean 0.004 eV (0.6% of their mean size), and by at most 0.03."], "outcome": "The top is a saddle that was converged on DFT's forces, with a negative curvature along its mode. DFT relaxations from its two sides gave the structures before and after it. Those could stop at 0.05 eV/Å, so either may be a shelf and no true minimum.", "top_above_the_reactants_eV": {"rev-vdW-DF2": 0.69, "r²SCAN+rVV10": 1.06, "optB88-vdW": 0.73, "RPBE": 0.73, "range": "0.37 eV, 46% of their mean size (0.37 eV without RPBE)"}, "reaction_energy_eV": {"rev-vdW-DF2": 0.24, "r²SCAN+rVV10": 0.85, "optB88-vdW": 0.25, "RPBE": 0.3, "range": "0.61 eV, 149% of their mean size (0.61 eV without RPBE)", "signs": "agree"}, "rates": {"about": "By transition-state theory, at kT/h over the highest in free energy of the top and the two sides, with no tunnelling, diffusion or count of equivalent paths. Where two fragments meet, a constant is per site, and is to be multiplied by both coverages. The adsorbate's atoms vibrate harmonically on a rigid slab, with imaginary modes and those under 50 cm⁻¹ raised to that, which understates the entropy of what is loosely bound.", "°C": [200, 300, 400], "forward": {"rev-vdW-DF2_zero_point_change_to_the_top_eV": -0.07, "rev-vdW-DF2_prefactor_over_the_top_at_300_°C_per_s": "6.3e+12", "log10_rate_constant_per_s": {"rev-vdW-DF2": [6.1, 7.3, 8.2], "r²SCAN+rVV10": [2.2, 4.1, 5.4], "optB88-vdW": [5.7, 7.0, 7.9], "RPBE": [5.7, 7.0, 7.9], "range": [3.9, 3.2, 2.8], "range_without_RPBE": [3.9, 3.2, 2.8]}}, "backward": {"rev-vdW-DF2_zero_point_change_to_the_top_eV": 0.01, "rev-vdW-DF2_prefactor_over_the_top_at_300_°C_per_s": "4.9e+12", "log10_rate_constant_per_s": {"rev-vdW-DF2": [7.8, 8.7, 9.3], "r²SCAN+rVV10": [10.3, 10.8, 11.1], "optB88-vdW": [7.5, 8.4, 9.1], "RPBE": [8.0, 8.8, 9.4], "range": [2.8, 2.4, 2.0], "range_without_RPBE": [2.8, 2.4, 2.0]}}}, "in_rev-vdW-DF2": {"apart": {"CHCHO*": "C to 3 Co; C to 1 Co; O to 2 Co", "CH*": "C to 3 Co", "HCO*": "C to 2 Co; O to 2 Co"}, "along_the_path": {"before": {"eV_against_the_top_on_the_structures_mesh": -0.69, "parting_C1–C3_Å": 1.42, "bonded": "C to 3 Co; C to 1 Co; O to 2 Co"}, "top": {"eV_against_the_top_on_the_structures_mesh": 0.0, "parting_C1–C3_Å": 1.85, "bonded": "C to 3 Co; C to 1 Co; O to 2 Co"}, "after": {"eV_against_the_top_on_the_structures_mesh": -0.51, "parting_C1–C3_Å": 2.62, "bonded": "C to 3 Co; C to 2 Co; O to 2 Co"}}, "at_the_top": {"bonds_to_the_slab_Å": {"C1–Co(s)": [1.89, 1.9, 1.97], "C3–Co(s)": [1.86], "O5–Co(s)": [2.03, 2.17]}, "own_bonds_Å": {"C1–H2": 1.1, "C1–C3": 1.85, "C3–H4": 1.1, "C3–O5": 1.31}, "bader_charge_e": -0.95, "bader_charges_e": {"C1": -0.56, "H2": 0.09, "C3": 0.52, "H4": 0.07, "O5": -1.07}, "work_function_eV": {"clean": 5.21, "with_it": 4.83}, "d_band_centre_of_the_bonded_atoms_when_clean_eV": -1.39, "moment_of_the_cell_μB": {"clean": 106.89, "with_it": 104.94}, "largest_move_of_a_slab_atom_Å": 0.11, "wavenumbers_cm-1": "459i 144 208 323 365 400 556 571 610 784 900 1174 1225 2934 2968", "structure_Å": "C1 0.00 0.00 1.27; H2 -0.20 0.26 2.33; C3 1.34 -1.21 1.69; H4 1.91 -0.82 2.56; O5 1.02 -2.48 1.74; Co(s) -1.32 -0.61 0.05; Co(s) 1.26 -0.51 -0.03; Co(s) -0.04 1.56 0.08; Co(s) -0.08 -2.79 0.06; Co(s) 2.42 -2.74 0.10"}}, "run_times": ["a search for a fragment's poses with the learned potential PET-MAD (69 atoms): 584 s on 16 vCPUs (AMD EPYC).", "a search for a step's saddles with the learned potential PET-MAD (69 atoms): 501 s on 16 vCPUs (AMD EPYC).", "rev-vdW-DF2 search for a saddle and its ends in our DFT code, with the learned potential PET-MAD choosing the steps, 2 runs (69 atoms): 589 to 1,966 s each on 16 vCPUs (AMD EPYC, Intel Xeon).", "rev-vdW-DF2 relaxation of a slab in our DFT code (64 atoms): 82 s on 16 vCPUs (Intel Xeon).", "rev-vdW-DF2 single point on a slab in our DFT code, with a search for lower electronic states, 3 runs (64 to 69 atoms): 138 to 294 s each on 16 vCPUs (AMD EPYC, Intel Xeon).", "r²SCAN+rVV10 single point on a slab in our DFT code, with a search for lower electronic states, 2 runs (64 to 69 atoms): 241 to 435 s each on 16 vCPUs (AMD EPYC, Intel Xeon).", "optB88-vdW single point on a slab in our DFT code, with a search for lower electronic states, 2 runs (64 to 69 atoms): 200 to 277 s each on 16 vCPUs (AMD EPYC, Intel Xeon).", "RPBE single point on a slab in our DFT code, with a search for lower electronic states, 2 runs (64 to 69 atoms): 124 to 125 s each on 16 vCPUs (AMD EPYC).", "searches for saddles and their ends with a learned potential, and not DFT (69 atoms): 10 s on one shared H100.", "rev-vdW-DF2 force constants of an adsorbate by finite differences in our DFT code (69 atoms): 811 s on 16 vCPUs (Intel Xeon)."]}